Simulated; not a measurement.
{"formula": "Zr3RuIr2", "space_group": "Cmmm", "property": "orbital make-up of the electronic states", "method": {"name": "r²SCAN, with Löwdin's projections of the states", "program": "our DFT code", "known_error": "In our tests on 61 crystals, our DFT code and VASP agreed within 0.05 eV on a centre and 1 point on a share nine times in ten, but another choice of orbitals often changes a share by 10 to 60% of itself, and typically moves a centre by 0.1 eV, or by 0.3 for an early metal's d and 0.7 for a metal's p."}, "notes": ["Our DFT code projects the states on free atoms' orbitals, made orthogonal by Löwdin's method, and our own script averages over energy, so counts and shares are approximate.", "A shell's centre is the mean energy of the middle 80% of its filled states, over all its element's atoms, and its marks are the means around their 10% and 90% points. Its count includes its share of the bonds, so a formally empty shell has one too.", "Energies are from the Fermi level, and states are counted down to −12 eV, or −17 for Zr 4d. A shell may have gaps between its marks, so its centre is a mean and needn't be a level. Weight in a distant band can pull a mark far out, and the centre too.", "Densities of states are of both spins, and are converged to about 5%, except beside narrow peaks and in dips. Those at the Fermi level are averaged over about 0.1 eV, so beside a steep edge they take in its tail.", "The rest of the states lies in shells that aren't named, such as most elements' outer s, or in no orbital, as between the atoms. Most metals' empty p shells aren't projected on, so their neighbours' counts and shares take in part of that weight.", "These states are calculated without spin–orbit coupling, which would split Ir 5d."], "values": {"filled_shells": {"Zr 4d": {"electrons_per_atom": 2.9, "centre_eV": -3.37, "lower_mark_eV": -5.3, "upper_mark_eV": -0.9}, "Ru 4d": {"electrons_per_atom": 7.4, "centre_eV": -2.89, "lower_mark_eV": -4.5, "upper_mark_eV": -1.5}, "Ir 5d": {"electrons_per_atom": 8.0, "centre_eV": -3.62, "lower_mark_eV": -5.0, "upper_mark_eV": -1.9}}, "states_at_the_fermi_level_per_eV_per_atom": 0.67, "mean_states_per_eV_per_atom_in_ranges_from_the_fermi_level": {"−1.5 to 0 eV": 0.38, "−0.3 to 0 eV": 0.52, "0 to 0.3 eV": 0.99, "0 to 1.5 eV": 1.16}, "shares_at_the_fermi_level_percent": {"Zr 4d": 49, "Ir 5d": 24, "Ru 4d": 16, "the rest": 11}, "states_at_the_fermi_level_per_eV_per_atom_of_its_element": {"Zr 4d": 0.66, "Ru 4d": 0.65, "Ir 5d": 0.48}}, "structure": {"cell": {"a": 4.492, "b": 13.476, "c": 3.491}, "sites": [["Zr", "2a", 0, 0, 0], ["Zr", "4i", 0, 0.3342, 0], ["Ru", "2c", 0.5, 0, 0.5], ["Ir", "4j", 0, 0.167, 0.5]], "relaxed_in": "r²SCAN", "starting_structure": "a calculated one from the Alexandria database"}, "ground_state": {"method": "r²SCAN", "program": "our DFT code", "energy_above_hull_meV_per_atom": 81, "magnetic_order": "none"}, "notes_on_the_results": {"notes": ["Within 1.5 eV of the Fermi level the density of states, per eV and atom and averaged over about 0.1 eV, is highest (1.29) at +0.85 eV. Within 1.5 eV of the Fermi level it is lowest (0.30) at −0.85 eV."]}, "run_times": {"this_property": ["Our DFT code, r²SCAN single point with density of states (6 atoms, 640 k-points, 4,864-point k-mesh for the density of states): 13 s on 16 vCPUs (AMD EPYC)."]}}